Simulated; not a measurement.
{"formula": "KSH", "space_group": "P2_1/m", "property": "band gap", "method": {"name": "HSE06, without phonons or spin–orbit coupling, but for the values that name the coupling", "program": "dft"}, "values": {"band_gap_eV": 4.44, "gap_type": "direct", "valence_top_at": "Γ", "conduction_bottom_at": "Γ", "least_direct_gap_eV": 4.44, "band_gap_with_spin_orbit_eV": 4.42}, "structure": {"cell": {"a": 4.363, "b": 4.921, "c": 6.588, "beta": 100.96}, "sites": [["K", "2e", 0.2351, 0.25, 0.2622], ["H", "2e", 0.5276, 0.25, 0.8962], ["S", "2e", 0.2578, 0.25, 0.7578]], "relaxed_in": "r²SCAN", "starting_structure": "a calculated one from the Materials Project"}, "ground_state": {"method": "r²SCAN", "program": "dft", "energy_above_hull_meV_per_atom": 0, "band_gap_eV": 3.88, "magnetic_order": "none"}, "notes_on_the_results": {"notes": ["The gap with spin–orbit coupling is HSE06's, less the 0.02 eV that the coupling takes from the gap in r²SCAN on this structure."], "on_the_method": {"known_error": "In our tests on crystals other than halides to which it gave 4 to 6 eV, HSE06 missed 14 measured band gaps by 0.4 eV on average, nearly always too narrow, and 28 edges of absorption by as much, either way."}}, "run_times": {"this_property": ["HSE06 single point with band energies (6 atoms, 40 k-points, bands at 4 k-points): 7 s on 16 vCPUs (AMD EPYC).", "r²SCAN+SOC single point with band energies (6 atoms, 72 k-points, with a search for the band edges over many further k-points): 6 s on 16 vCPUs (AMD EPYC).", "Together these used 3.5 vCPU-minutes.", "Of these, the runs added for a study of the band edges with spin–orbit coupling (methods run: r²SCAN+SOC) used 96 vCPU-seconds.", "A calculation may also rest on runs that weren't added for it."]}}